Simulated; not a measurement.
{"formula": "CaGa2S4", "space_group": "Fddd", "property": "point defect", "of": {"defect": "Si on Ga's site", "site": ["Ga", "32h", 0.1243, 0.2617, 0.7507]}, "method": {"name": "DD-RSH-CAM supercell at one k-point, with the atoms held where r²SCAN left them after a search in PBEsol, and corrected for its size", "program": "VASP 6.6.1, with our DFT code for the band gap and the permittivities, and pydefect 0.10.1 for the correction", "known_error": "Seventeen donors' levels were 0.19 eV from measured ones on average, but the six deeper than 0.1 eV were 0.4 off and the worst 1.7."}, "notes": ["Charges from +1 to −1 were calculated, in a supercell of 56 atoms whose images lie 11.8 Å apart. There, at one mean-value k-point, away from Γ, VASP relaxed twelve defect structures with PBEsol, and then, with r²SCAN, the best at each charge that the defect held. A relaxation stops, often at its first step in the second functional, once it is predicted to gain under 4 meV more in the first or 8 meV in the second, and that gain is counted. One that runs out of steps may have up to 50 meV left. The size correction (after Kumagai and Oba) uses a static permittivity of 8.9 to 11.3 by axis. Of two sites it is on the one that is lowest at a charge of +1, by 0.01 eV in PBEsol. Its other charges were started only there, and on another site its levels may differ.", "VASP then ran DD-RSH-CAM on four of the defect's structures and on the perfect cell, with the atoms held. Those are the states that were stable in r²SCAN or might become so, and the hybrid hasn't tested any other charge. The valence-band top is the perfect cell's highest level, moved by r²SCAN's step from its k-point to the true top, and the gap of 4.7 eV is DD-RSH-CAM's by our DFT code. DD-RSH-CAM's share of exact exchange falls from 100% at short range to 19% at long range, which is the inverse of the crystal's electronic permittivity, and is half way between at 0.4 Å.", "Only the nearest neighbours are listed, so longer bonds may be left out.", "The remaining notes are on the crystal's structure and ground state.", "The gap in r²SCAN is typically 20 to 30% too narrow, by our tests."], "caution": "Some of these results are doubtful; see the notes after them.", "structure": {"origin_choice": 2, "cell": {"a": 12.15, "b": 20.129, "c": 20.23}, "sites": [["Ca", "8a", 0.125, 0.125, 0.125], ["Ca", "8b", 0.125, 0.125, 0.625], ["Ca", "16g", 0.125, 0.125, 0.3728], ["Ga", "32h", 0.0861, 0.3043, 0.2498], ["Ga", "32h", 0.1243, 0.2617, 0.7507], ["S", "32h", 0.0008, 0.3439, 0.4986], ["S", "32h", 0.0015, 0.2502, 0.6653], ["S", "32h", 0.0014, 0.0002, 0.9147], ["S", "32h", 0.0158, 0.0814, 0.7512]], "relaxed_in": "r²SCAN", "starting_structure": "a calculated one from the Materials Project"}, "values": {"host_band_gap_eV": 4.7, "stable_charges": [1, -1], "transition_levels": [{"charges": "+1/-1", "above_valence_band_eV": 3.76, "below_conduction_band_eV": 0.93}]}, "ground_state": {"method": "r²SCAN", "program": "our DFT code", "energy_above_hull_meV_per_atom": 0, "magnetic_order": "none"}, "notes_on_the_results": {"notes": ["As the Fermi level rises through the gap, the defect's charge goes from +1 to −1. (+1/−1) lies 3.76 eV above the valence-band top and 0.93 eV below the conduction-band bottom. It takes more than one electron at once (negative U), and there the charge 0 lies 0.20 eV higher.", "Counting from the valence-band top, the study from r²SCAN's energies, in HSE06's gap of 4.0 eV, has (+1/0) at 3.14 eV; (0/−1) unsettled at 3.40 eV. That puts (+1/0) 0.81 eV below HSE06's conduction-band bottom. That study's energy at a charge of 0 isn't plain r²SCAN's, whose self-interaction tends to spread a carrier. The trapped electron's energy is taken from its orbital, as calculated in the same structure without that carrier. Not all of that study's levels are settled.", "At a charge of +1, it has 4 S at 2.11 to 2.15 Å, where Ga had 4 S at 2.25 to 2.30 Å. At a charge of −1, it has 4 S at 2.32 to 2.76 Å, where Ga had 4 S at 2.25 to 2.30 Å, and lies 0.5 Å off the site, and one S atom has moved 0.7 Å away from the defect's site.", "With self-interaction taken out, the study in r²SCAN traps an electron 0.81 eV from the conduction-band bottom, at a charge of 0. Methods can differ by half an eV or more on such a carrier, even on one structure."]}, "run_times": {"this_property": ["Our DFT code, r²SCAN DFPT permittivity and Born charges with their ground state (56 atoms, 2×2×2 k-mesh, further k-points of its own for the field's response): 92 s on 16 vCPUs (AMD EPYC).", "Our DFT code, RPA@r²SCAN dielectric matrix at one q-point with its ground state (56 atoms, 1 k-point, 5,160 empty bands, 100 eV screening cutoff): 10 min on 16 vCPUs (AMD EPYC).", "Our DFT code, DD-RSH-CAM single point (56 atoms, 4 k-points): 2.8 min on 32 vCPUs (AMD EPYC).", "Our DFT code, DD-RSH-CAM's screened stand-in single point with band energies (56 atoms, 4 k-points, bands at 4 k-points): 8.0 min on 32 vCPUs (AMD EPYC).", "Our DFT code, r²SCAN single point (56 atoms, 2×2×2 k-mesh): 32 s on 4 vCPUs (AMD EPYC).", "Our DFT code, HSE06 single point with band energies (56 atoms, 4 k-points, bands at 4 k-points): 9.2 min on 32 vCPUs (AMD EPYC).", "Our DFT code, r²SCAN single point with band energies (56 atoms, 3×3×3 k-mesh, bands at 4 k-points): 23 s on 16 vCPUs (AMD EPYC).", "Our DFT code, r²SCAN DFPT Γ-point phonons, permittivity and Born charges with their ground state (56 atoms, 2×2×2 k-mesh, further k-points of its own for the field's response): 4.0 min on 16 vCPUs (AMD EPYC).", "pydefect, finite-size charge corrections, 20 runs: 2 to 3 s each on 4 vCPUs, summing to 47 s.", "Its runs, timed or not, include those on the perfect crystal, and the semilocal search for the defect's structures."]}}